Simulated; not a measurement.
{"title": "H₂O forming from OH and a neighbouring OH, on bare rutile TiO₂(110) (after 2 HBr)", "sort": "an anion's removal by a neighbour's proton", "process": "chemical etching, by neutral molecules or atoms in a vacuum, with no ions, light or solvent", "equation": "*OH + *OH → *O + H₂O(g)", "notation": "A star marks an atom that is bound to the rest of the solid, a dot a dangling bond, and (g) one molecule or atom in the gas.", "surface": "bare rutile TiO₂(110). The surface had already been through *Ti + *O + HBr(g) → *Ti–Br + *O–H. Then came *Ti + *O + HBr(g) → *Ti–Br + *O–H. Each earlier step gave the lowest such product that a search found, whatever its barrier. Their halogens were then tried in other places nearby, which gave no form over 0.1 eV lower.", "series": [{"series": "An anion takes a neighbour's proton and leaves (the earlier steps: 2 × HBr)", "what_changes": "the surface and its site", "here": "bare rutile TiO₂(110); OH"}], "method": {"slab": "The slab was cut from the bulk crystal, with 3 trilayers, of which the lowest is held. Its back has split water, which stands in for the crystal below. For this record DFT relaxed all but the 54 held atoms of the slab's 130 (Ti₃₆H₁₄O₇₈Br₂), in a periodic cell of 10.97 by 10.97 Å at 72° (1.15 nm²) that is 25 Å high.", "dft": "Plane-wave PAW DFT, with a cutoff of 540 eV (around which the plane waves fade out), a 2×2 mesh of k-points shifted from Γ by 0.5 and 0.5 of a step, Gaussian smearing of 0.01 eV and a dipole correction. Each gas is one molecule in a box, at the same cutoff. Structures were converged on r²SCAN+rVV10's own forces, to 0.03 eV/Å unless a doubt says otherwise, by our optimiser, in which a learned potential only chooses the next point. Each energy is then a single point with a search for lower electronic states, magnetic ones included. The values in HSE06-D3(BJ), rev-vdW-DF2, RPBE and ωB97M-V are such single points on r²SCAN+rVV10's structures, and not those methods' own minima or saddles. RPBE has no dispersion term, so can put a state that dispersion binds, as it does a large adsorbed molecule, far too high.", "search": "Paths were searched with the potential PET-MAD (PET-MAD-S 1.6, learned from r²SCAN without spin), with D3(BJ) added. From 2 choices of reacting atoms it relaxed 98 poses with the bonds half made, tried to climb from 4 of them to saddles, and drove the bonds from 10 other starts, and found 14 paths, repeats included. 3 of the lowest paths were then tried in DFT. The record gives the lowest, preferring those without side reactions. Each saddle has a negative curvature in DFT, and was followed down on both sides. A lower path, or another reaction altogether, may exist. Beside those counts, a second search from 24 new starts, with another learned potential, offered DFT one further path. The lowest product was also sought by a second search, from new starts.", "zero_point_terms": "They are harmonic, from the vibrations of 15 atoms at and around the reacting bonds, with all the others held.", "warnings": "The optimiser's points go through the program's interface for dynamics, which can warn of a trajectory's energy whenever the search jumps to an unrelated structure. A real change of electronic state at a given structure shows against its single point, and is then listed as a doubt."}, "known_errors": ["This sort of step hasn't been checked against measurements. Where 17 saddles from the same search were set against experiments, mostly for small molecules on silicon and metals, r²SCAN+rVV10's energy from the gas was off by 0.38 eV on average (70% of their mean size), and too low in 16.", "In a random 44 steps with a whole barrier, a harder search from another seed moved that by a mean 0.04 eV (3%), and lowered no highest saddle by over 0.05 eV, but in two it found only a barrier 0.3 or 0.5 eV (5 or 48%) higher. Of eight with a partial or stray path, it lowered one by 1.05 eV (75% of those barriers' mean). Of 11 with no barrier, it gave a saddle in one. ", "Energies are electronic ones, extrapolated to no smearing, with no zero-point, thermal or entropy terms and no spin–orbit coupling. They hold for this slab and coverage, and the slab's size wasn't varied for this case.", "A surface that earlier steps prepared may not be in its lowest form. "], "doubts": ["Some of these results are doubtful; see the notes after them."], "reacting_bonds": {"mechanism_searched": "A proton moves from OH to OH, which leaves as H₂O.", "site_and_mechanism": "directly", "bonds_to_form": ["O122–H128"], "bonds_to_break": ["O121–H128"], "bonds_free_to_break_or_stay": ["O122–Ti103", "O122–Ti104"]}, "outcome": "One saddle was found on the path. The step's largest rise is from the surface before the step to the products apart.", "values": [{"quantity": "barrier"}, {"quantity": "reverse barrier"}, {"quantity": "largest rise", "definition": "Each method's own largest rise from one state to a later one, between the reactants and the products, among the states that it calculated. In r²SCAN+rVV10 it's from the surface before the step to the products apart. In r²SCAN+rVV10 its surface after the step lies 0.59 eV above the lowest product found, so a better way to the gas may need up to that much less.", "eV": {"r²SCAN+rVV10": 2.3, "HSE06-D3(BJ)": 2.26, "rev-vdW-DF2": 1.91, "RPBE": 1.18, "ωB97M-V": 2.37}, "agreement": "The slab's 4 methods with dispersion span 0.46 eV, or 20% of r²SCAN+rVV10's value.", "zero_point_term_to_add_eV": {"r²SCAN+rVV10": -0.07}}, {"quantity": "reaction energy", "definition": "The energy of the products apart less that of the surface before the step. It's negative where the step releases energy. The surface after was relaxed from this path's end, and may not be in its lowest form.", "eV": {"r²SCAN+rVV10": 2.3, "HSE06-D3(BJ)": 2.26, "rev-vdW-DF2": 1.91, "RPBE": 1.03, "ωB97M-V": 2.37}, "agreement": "The slab's 4 methods with dispersion agree on the sign, and span 0.46 eV, or 20% of r²SCAN+rVV10's value. RPBE, without dispersion, has the same sign as r²SCAN+rVV10.", "zero_point_term_to_add_eV": {"r²SCAN+rVV10": -0.07}}, {"quantity": "reaction energy to the lowest product found", "definition": "The same equation's energy, to the lowest product of a separate search over sites and conformers, which a learned potential proposed and DFT relaxed. No path to that product was calculated. This case's series take this value. Its route or site: directly. In it Ti103 is bonded to O121, O91, O115, O109, O92 and Br127; Ti104 is bonded to O123, O93, O116, O110, O92 and Br127; O121 is bonded to Ti103 and Ti108. The lowest product also has Ti102–Br129, Ti103–Br127 and Ti104–Br127 formed, and Ti97–Br127 and Ti101–Br129 parted, which its energy includes.", "eV": {"r²SCAN+rVV10": 1.7, "HSE06-D3(BJ)": 1.63, "rev-vdW-DF2": 1.47, "RPBE": 0.83, "ωB97M-V": 1.71}, "agreement": "The slab's 4 methods with dispersion agree on the sign, and span 0.24 eV, or 14% of r²SCAN+rVV10's value. RPBE, without dispersion, has the same sign as r²SCAN+rVV10."}, {"quantity": "reaction energy before anything leaves", "definition": "The energy of the path's end less that of the surface before the step.", "eV": {"r²SCAN+rVV10": 0.53, "HSE06-D3(BJ)": 0.58, "rev-vdW-DF2": 0.42, "RPBE": 0.28, "ωB97M-V": 0.59}, "agreement": "The slab's 4 methods with dispersion agree on the sign, and span 0.17 eV, or 32% of r²SCAN+rVV10's value. RPBE, without dispersion, has the same sign as r²SCAN+rVV10.", "zero_point_term_to_add_eV": {"r²SCAN+rVV10": 0.03}}, {"quantity": "desorption energy of what leaves", "definition": "The energy of the products apart less that of the path's end. It includes the surface's relaxation afterwards, and no barrier to it was searched for. In r²SCAN+rVV10 its surface after the step lies 0.59 eV above the lowest product found, so a better way to the gas may need up to that much less.", "eV": {"r²SCAN+rVV10": 1.77, "HSE06-D3(BJ)": 1.69, "rev-vdW-DF2": 1.49, "RPBE": 0.75, "ωB97M-V": 1.78}, "agreement": "The slab's 4 methods with dispersion agree on the sign, and span 0.29 eV, or 16% of r²SCAN+rVV10's value. RPBE, without dispersion, has the same sign as r²SCAN+rVV10.", "zero_point_term_to_add_eV": {"r²SCAN+rVV10": -0.09}}], "states": {"about": "All of these are r²SCAN+rVV10's, unless a key names another method. An atom's number is its place in the cell, and a bonded neighbour is any atom within about 1.3 times the sum of the covalent radii, which at a saddle can be a mere contact. Energies count from the surface before the step, with any arriving gas far away. An imaginary wavenumber is from DFT's curvature along a direction that the optimiser's model gave, so its size is a lower limit. Stiff vibrations are the harmonic ones above 1300 cm⁻¹, of the atoms around the reacting bonds alone. A slab's gap and edges are those of the whole thin slab at its k-points, surface states and underside included, so they aren't the material's own. Those points omit Γ, so they can overstate even the slab's gap, and serve only to compare states. Where a molecule has no bound empty level, its LUMO is a state of its box. The dipole is the whole cell's, and is positive where its positive end is on top.", "in_order": [{"state": "the surface before the step", "is": "a minimum", "energy_eV": 0.0, "lengths_Å": {"O122–H128": 3.05, "O121–H128": 0.98, "O122–Ti103": 2.02, "O122–Ti104": 1.99}, "stiff_vibrations_per_cm": [3546, 3552], "bonded_neighbours_Å": {"Ti103": "O92 1.88, O91 1.88, O115 1.98, O109 1.98, O122 2.02, O121 2.02", "Ti104": "O123 1.77, O93 1.94, O122 1.99, O116 2.00, O110 2.00, O92 2.15", "O121": "H128 0.98, Ti108 1.99, Ti103 2.02", "O122": "H130 0.98, Ti104 1.99, Ti103 2.02", "H128": "O121 0.98"}, "bader_charges_e": {"Ti103": 2.38, "Ti104": 2.35, "O121": -1.23, "O122": -1.23, "H128": 0.61}, "gap_eV": {"r²SCAN+rVV10": 2.24, "HSE06-D3(BJ)": 3.17}, "band_edges_from_the_vacuum_eV": {"r²SCAN+rVV10": {"highest_filled": -7.77, "lowest_empty": -5.53}, "HSE06-D3(BJ)": {"highest_filled": -8.29, "lowest_empty": -5.13}}, "dipole_e_Å": -0.73}, {"state": "the path's start", "is": "a minimum", "energy_eV": 0.0, "lengths_Å": {"O122–H128": 3.05, "O121–H128": 0.98, "O122–Ti103": 2.02, "O122–Ti104": 1.99}}, {"state": "the saddle", "is": "a saddle", "energy_eV": 1.47, "lengths_Å": {"O122–H128": 1.26, "O121–H128": 1.23, "O122–Ti103": 2.1, "O122–Ti104": 2.63}, "angles_deg": {"O121–H128–O122": 147, "Ti103–O122–H128": 69, "Ti104–O122–H128": 154}, "imaginary_wavenumber_per_cm": 1334, "stiff_vibrations_per_cm": [1350, 1677, 3467], "bonded_neighbours_Å": {"Ti103": "O91 1.82, O92 1.86, O115 1.95, O121 2.02, O109 2.04, O122 2.10, H128 2.03", "Ti104": "O123 1.78, O93 1.82, O110 1.98, O116 2.00, O92 2.07", "O121": "H128 1.23, Ti108 1.85, Ti103 2.02", "O122": "H130 0.98, H128 1.26, Ti103 2.10", "H128": "O121 1.23, O122 1.26, Ti103 2.03"}, "bader_charges_e": {"Ti103": 2.33, "Ti104": 2.31, "O121": -1.16, "O122": -1.24, "H128": 0.63}, "gap_eV": {"r²SCAN+rVV10": 2.16, "HSE06-D3(BJ)": 3.09}, "dipole_e_Å": -0.81}, {"state": "the path's end", "is": "a minimum", "energy_eV": 0.53, "lengths_Å": {"O122–H128": 0.97, "O121–H128": 3.06, "O122–Ti103": 2.29, "O122–Ti104": 2.3}, "stiff_vibrations_per_cm": [1612, 2896, 3773], "bonded_neighbours_Å": {"Ti103": "O121 1.80, O91 1.81, O115 1.98, O109 1.99, O92 2.05, O122 2.29", "Ti104": "O123 1.80, O93 1.81, O116 1.98, O110 2.00, O92 2.05, O122 2.30", "O121": "Ti103 1.80, Ti108 1.84", "O122": "H128 0.97, H130 1.01, Ti103 2.29, Ti104 2.30", "H128": "O122 0.97"}, "bader_charges_e": {"Ti103": 2.32, "Ti104": 2.32, "O121": -1.04, "O122": -1.25, "H128": 0.63}, "gap_eV": {"r²SCAN+rVV10": 2.16, "HSE06-D3(BJ)": 3.11}, "dipole_e_Å": -0.65}, {"state": "the surface after the step", "is": "a minimum", "bonded_neighbours_Å": {"Ti103": "O91 1.77, O121 1.80, O109 1.98, O115 1.99, O92 2.02", "Ti104": "O93 1.77, O123 1.80, O116 1.98, O110 1.99, O92 2.01", "O121": "Ti103 1.80, Ti108 1.85"}, "bader_charges_e": {"Ti103": 2.28, "Ti104": 2.28, "O121": -1.03}, "gap_eV": {"r²SCAN+rVV10": 2.19, "HSE06-D3(BJ)": 3.1}, "band_edges_from_the_vacuum_eV": {"r²SCAN+rVV10": {"highest_filled": -7.9, "lowest_empty": -5.71}, "HSE06-D3(BJ)": {"highest_filled": -8.42, "lowest_empty": -5.31}}, "dipole_e_Å": -0.84}, {"state": "the leaving gas", "is": "a molecule of H₂O", "lengths_Å": {"O122–H128": 0.96}, "stiff_vibrations_per_cm": [1642, 3811, 3913], "bonded_neighbours_Å": {"O122": "H128 0.96, H130 0.96", "H128": "O122 0.96"}, "bader_charges_e": {"O122": -1.14, "H128": 0.57}, "homo_lumo_gap_eV": {"r²SCAN+rVV10": 7.22, "HSE06-D3(BJ)": 7.97}}]}, "structures": {"about": "Positions in Å of the reacting groups and the atoms that hold them, with the vacuum along +z. The minima and saddles are r²SCAN+rVV10's. The slab is periodic in its plane, so two bonded atoms may be printed a cell apart.", "the path's start": "O91 9.06 2.63 13.51; O92 11.47 4.31 13.51; O93 13.84 6.06 13.52; Ti103 10.26 3.48 14.68; Ti104 12.75 5.29 14.93; Ti108 7.78 1.66 14.93; O109 11.46 1.91 14.85; O110 13.83 3.60 14.95; O115 9.07 5.04 14.85; O116 11.49 6.84 14.86; O121 9.11 2.59 16.09; O122 11.42 4.36 16.09; O123 13.83 6.11 16.06; H128 9.55 2.05 16.77; H130 10.98 4.90 16.77", "the saddle": "O91 9.01 2.56 13.50; O92 11.50 4.36 13.53; O93 13.85 6.06 13.53; Ti103 10.19 3.48 14.53; Ti104 12.82 5.31 14.82; Ti108 7.89 1.73 15.08; O109 11.45 1.90 14.80; O110 13.81 3.61 14.97; O115 9.08 5.06 14.77; O116 11.49 6.80 14.89; O121 9.18 2.63 16.06; O122 11.07 4.06 16.34; O123 13.83 6.10 16.06; H128 10.14 3.24 16.54; H130 10.72 4.86 16.78", "the path's end": "O91 9.05 2.56 13.49; O92 11.48 4.32 13.56; O93 13.89 6.07 13.50; Ti103 10.11 3.35 14.73; Ti104 12.81 5.32 14.76; Ti108 7.83 1.68 15.02; O109 11.48 1.92 14.94; O110 13.81 3.60 14.98; O115 9.09 5.04 14.83; O116 11.50 6.80 14.85; O121 9.09 2.60 16.01; O122 11.39 4.41 16.31; O123 13.83 6.09 16.03; H128 11.73 3.81 16.98; H130 10.86 5.12 16.80"}, "notes_on_the_results": {"doubts": ["Binding on this face swings with the number of layers. On the bare slab, split water is bound about 0.1 eV (8%) more strongly than the mean for six and seven layers, and NH₃ within 2% of it. The slab's highest filled level lies in its lower half, about 0.3 eV inside the upper half's gap."]}, "run_times": ["search for the lowest product with the learned potential PET-MAD and D3(BJ), 3 runs (128 to 130 atoms): 318 to 381 s each on 16 vCPUs (AMD EPYC, Intel Xeon).", "r²SCAN+rVV10 relaxation, with the learned potential PET-MAD choosing the steps, 11 runs (126 to 130 atoms): 63 to 417 s each on 16 vCPUs (AMD EPYC, AMD EPYC 9R45, Intel Xeon).", "r²SCAN+rVV10 single point, with a search for lower electronic states, 16 runs (126 to 130 atoms): 163 to 707 s each on 16 vCPUs (AMD EPYC, Intel Xeon, Intel Xeon 6975P-C).", "r²SCAN+rVV10 relaxation of a molecule in the DFT code, with the learned potential PET-MAD choosing the steps, 2 runs (2 to 3 atoms): 13 to 54 s each on 8 vCPUs (AMD EPYC, Intel Xeon).", "r²SCAN+rVV10 single point of a molecule in the DFT code, with a search for lower electronic states, 2 runs (2 to 3 atoms): 16 to 57 s each on 8 vCPUs (AMD EPYC, Intel Xeon).", "relaxations with the learned potential PET-MAD and D3(BJ), 3 runs (127 to 130 atoms): 303 to 892 s each on 8 vCPUs (AMD EPYC, Intel Xeon).", "search for the step's paths with the learned potential PET-MAD and D3(BJ) (130 atoms): 910 s on 16 vCPUs (AMD EPYC).", "starts for a second search with the learned potential PET-MAD and D3(BJ) (130 atoms): 426 s on 8 vCPUs (AMD EPYC).", "searches for saddles and their ends with a learned potential, and not DFT (130 atoms): 23 s on one shared H100.", "single points on a second search's paths with the learned potential PET-MAD and D3(BJ) (130 atoms): 80 s on 4 vCPUs (AMD EPYC).", "r²SCAN+rVV10 search for saddles and their ends in the DFT code, with the learned potential PET-MAD choosing the steps (130 atoms): 2,792 s on 16 vCPUs (Intel Xeon).", "first guesses at the step's saddles with the learned potential PET-MAD and D3(BJ) (130 atoms): 367 s on 16 vCPUs (Intel Xeon).", "relaxations with a learned potential, and not DFT (127 atoms): 10 s on one shared H100.", "checks of the proposed structures with the learned potential PET-MAD and D3(BJ) (130 atoms): 62 s on 8 vCPUs (AMD EPYC).", "rev-vdW-DF2 single point, with a search for lower electronic states, 2 runs (127 to 130 atoms): 115 to 157 s each on 16 vCPUs (AMD EPYC, Intel Xeon).", "RPBE single point, with a search for lower electronic states, 2 runs (127 to 130 atoms): 117 to 202 s each on 16 vCPUs (AMD EPYC, Intel Xeon).", "HSE06-D3(BJ) single point, with a search for lower electronic states, 2 runs (127 to 130 atoms): 32 s each on one H100.", "ωB97M-V single point, with a search for lower electronic states, 2 runs (127 to 130 atoms): 73 to 74 s each on one H100.", "rev-vdW-DF2 single point of a molecule in the DFT code, with a search for lower electronic states (3 atoms): 40 s on 8 vCPUs (Intel Xeon).", "RPBE single point of a molecule in the DFT code, with a search for lower electronic states (3 atoms): 23 s on 8 vCPUs (Intel Xeon).", "HSE06-D3(BJ) single point of a molecule in the DFT code, with a search for lower electronic states (3 atoms): 33 s on 8 vCPUs (Intel Xeon).", "ωB97M-V single point of a molecule in the DFT code, with a search for lower electronic states (3 atoms): 130 s on 8 vCPUs (Intel Xeon).", "rev-vdW-DF2 single points on 3 structures in the DFT code, with a search for lower electronic states (130 atoms): 534 s on 16 vCPUs (Intel Xeon).", "RPBE single points on 3 structures in the DFT code, with a search for lower electronic states (130 atoms): 457 s on 16 vCPUs (AMD EPYC).", "HSE06-D3(BJ) single points on 3 structures in the DFT code, with a search for lower electronic states (130 atoms): 99 s on one H100.", "ωB97M-V single points on 3 structures in the DFT code, with a search for lower electronic states (130 atoms): 228 s on one H100.", "r²SCAN+rVV10 force constants by finite differences in the DFT code, 4 runs (127 to 130 atoms): 1,738 to 3,224 s each on 16 vCPUs (AMD EPYC, Intel Xeon).", "r²SCAN+rVV10 force constants by finite differences in the DFT code (3 atoms): 137 s on 8 vCPUs (Intel Xeon)."]}